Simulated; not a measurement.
{"formula": "RbKSe2", "space_group": "P-62m", "property": "relaxed structure and formation energy", "method": {"name": "r²SCAN+rVV10", "program": "dft"}, "notes": ["A learned potential took the relaxation's first steps, and DFT finished it. No distortion of lower symmetry was looked for, except any that an order of spins or orbitals brings, so the crystal may be unstable against one.", "The hull is built from a list of measured and predicted phases of these elements, in the same method. Most of those were relaxed by a learned potential and then loosely by DFT, which in a few left the potential's cell as it was.", "A label such as Se1 counts that element's sites, in the structure's order.", "The formation energy is relative to bcc Rb, bcc K and trigonal Se."], "caution": "Some of these results are doubtful; see the notes after them.", "structure": {"cell": {"a": 9.135, "c": 5.992}, "sites": [["Rb", "3f", 0.3149, 0, 0], ["K", "3g", 0.6517, 0, 0.5], ["Se", "2e", 0, 0, 0.3003], ["Se", "4h", "1/3", "2/3", 0.2031]], "relaxed_in": "r²SCAN+rVV10", "before_relaxation": {"source": "a calculated one from the Open Quantum Materials Database", "space_group": "P-62m", "cell": {"a": 9.272, "c": 6.135}, "sites": [["Rb", "3f", 0.314, 0, 0], ["K", "3g", 0.6493, 0, 0.5], ["Se", "2e", 0, 0, 0.3031], ["Se", "4h", "1/3", "2/3", 0.2002]]}}, "values": {"formation_energy_eV_per_atom": -1.092, "energy_above_hull_meV_per_atom": 22, "cohesive_energy_eV_per_atom": 2.88, "band_gap_eV": 1.03, "gap_is_direct": false, "least_direct_gap_eV": 1.54, "density_g_per_cm3": 3.25, "volume_Å3_per_atom": 36.09, "magnetic_order": "none", "dimensions_of_bonding": 3, "is_polar": false, "nearest_neighbours_Å": {"Se–Se": 2.39, "Rb–Se": 3.36, "K–Se": 3.4}, "neighbours": {"Rb": "6 Se (4 at 3.36 and 2 at 3.39 Å)", "K": "6 Se (2 at 3.40 and 4 at 3.47 Å)", "Se1": "1 Se at 2.39 Å, 3 Rb at 3.39 Å and 3 K at 3.40 Å", "Se2": "1 Se at 2.43 Å, 3 Rb at 3.36 Å and 3 K at 3.47 Å"}, "lowest_mixture_of_other_formulas": [{"formula": "K2Se2", "space_group": "P-62m", "share_of_atoms": 0.5, "formation_energy_eV_per_atom": -1.11, "structure_is_from": "the Materials Project"}, {"formula": "Rb2Se2", "space_group": "Pbam", "share_of_atoms": 0.5, "formation_energy_eV_per_atom": -1.117, "structure_is_by_analogy": true}], "energy_above_that_mixture_meV_per_atom": 22}, "notes_on_the_results": {"notes": ["Another structure of this formula, one from OQMD in space group P-62m too but with its atoms arranged differently, lies 15 meV per atom below the crystal. That structure has a formation energy of −1.107 eV per atom and 36.5 Å³ per atom, and is listed with 12 atoms in its primitive cell. On its own mesh of k-points, that structure's gap is 1.2 eV in r²SCAN+rVV10.", "No moments survive from a start with parallel spins.", "The band gap is indirect, from Γ to A. The least direct gap lies at A.", "At its size, the gap in r²SCAN+rVV10 is typically 20 to 40% too narrow, by our tests, and can be under half the real one."], "on_the_method": {"known_error": "On compounds with a large volume per atom in our tests, it missed measured formation enthalpies by 0.06 eV per atom and volumes by 1.7% on average. Its competing phases and elements may have used any of our builds. Put on one zero, their energies agreed within 0.13 meV per atom in nine of ten, but about one magnetic run in fifty ended in another state."}}, "run_times": {"relaxation_and_ground_state": ["The learned potential PET-MAD, first guess at the structure, which DFT may not use (12 atoms): 16 s on 4 vCPUs (Intel Xeon).", "r²SCAN+rVV10 single point (12 atoms, 36 k-points, spin-polarised): 21 s on 4 vCPUs (Intel Xeon).", "r²SCAN+rVV10 relaxation (12 atoms, 36 k-points, 6 steps): 59 s on 4 vCPUs (Intel Xeon).", "r²SCAN+rVV10 relaxation (12 atoms, 96 k-points, 4 steps): 17 s on 16 vCPUs (Intel Xeon).", "r²SCAN+rVV10 single point with band energies (12 atoms, 36 k-points, bands at 44 k-points): 9 s on 16 vCPUs (Intel Xeon).", "r²SCAN+rVV10 single point with band energies, 2 runs (12 atoms, 36 k-points): 22 s (bands at 6 k-points) and 26 s (bands at 12 k-points) on 4 vCPUs (Intel Xeon).", "Together these used 17 vCPU-minutes."]}}